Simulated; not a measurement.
{"formula": "MgZn4O5", "space_group": "P3m1", "property": "point defect", "of": {"defect": "Mg vacancy", "site": ["Mg", "1a", 0, 0, 0.1993]}, "method": {"name": "r²SCAN supercell at one k-point, searched from several starting structures in PBEsol, corrected for its size, and set against HSE06's band edges", "program": "VASP 6.6.1, with our DFT code for the band edges and the permittivity, and pydefect 0.10.1 for the correction"}, "notes": ["Each charge's spin was chosen at a k-point that splits degenerate levels, and in PBEsol unless another came close there, so a higher one may be the true one.", "The remaining notes are on the crystal's structure and ground state.", "The gap of an oxide of Zn, Cd, In or tetravalent Sn in r²SCAN is often half the real one."], "caution": "Some of these results are doubtful; see the notes after them.", "structure": {"cell": {"a": 3.245, "c": 25.895}, "sites": [["Mg", "1a", 0, 0, 0], ["Mg", "1a", 0, 0, 0.1993], ["Zn", "1a", 0, 0, 0.3981], ["Zn", "1a", 0, 0, 0.5985], ["Zn", "1a", 0, 0, 0.799], ["Zn", "1b", "1/3", "2/3", 0.0984], ["Zn", "1b", "1/3", "2/3", 0.2978], ["Zn", "1b", "1/3", "2/3", 0.4983], ["Zn", "1b", "1/3", "2/3", 0.6988], ["Zn", "1b", "1/3", "2/3", 0.8992], ["O", "1a", 0, 0, 0.1229], ["O", "1a", 0, 0, 0.3215], ["O", "1a", 0, 0, 0.522], ["O", "1a", 0, 0, 0.7224], ["O", "1a", 0, 0, 0.9235], ["O", "1b", "1/3", "2/3", 0.0221], ["O", "1b", "1/3", "2/3", 0.2214], ["O", "1b", "1/3", "2/3", 0.4218], ["O", "1b", "1/3", "2/3", 0.6222], ["O", "1b", "1/3", "2/3", 0.8227]], "relaxed_in": "r²SCAN", "starting_structure": "a calculated one from the Materials Project"}, "values": {"stable_charges": null, "transition_levels": null, "formation_energy_with_fermi_level_at_valence_band_top_eV": null, "formation_energy_with_fermi_level_in_mid_gap_eV": null}, "ground_state": {"method": "r²SCAN", "program": "our DFT code", "energy_above_hull_meV_per_atom": 22, "magnetic_order": "none"}, "notes_on_the_results": {"notes": ["Charges from +2 to −2 were calculated, in a supercell of 180 atoms whose images lie 9.7 Å apart. There, at one mean-value k-point, away from Γ, VASP relaxed 26 defect structures with PBEsol, and then, with r²SCAN, the best at each charge that the defect held. A relaxation stops, often at its first step in the second functional, once it is predicted to gain under 4 meV more in the first or 8 meV in the second, and that gain is counted. One that runs out of steps may have up to 50 meV left. The size correction (after Kumagai and Oba) uses a static permittivity of 8.1 to 8.7 by axis. Of two sites it is on the one that is lowest at a charge of −2, by 0.31 eV in PBEsol. Its other charges were started only there, and on another site its levels may differ.", "The band edges are HSE06's, by our DFT code, 2.7 eV apart. Aligned by the mean electrostatic potential, HSE06's valence-band top lies 0.92 eV below r²SCAN's, and its conduction-band bottom 0.35 eV above r²SCAN's, whose gap is 1.45 eV with the supercell's settings. Unless it is said below, a deep level stays put while those edges move, so its depth changes by that edge's shift.", "The defect's levels aren't settled, since at a charge of 0 a run didn't finish or didn't settle.", "The study goes on without counting those runs of the defect, so none of the numbers below is settled. As the Fermi level rises through the gap, the defect's charge goes from 0 to −1, then −2. (0/−1) lies 0.86 eV above the valence-band top and 1.86 eV below the conduction-band bottom. (−1/−2) lies 1.32 eV above the valence-band top and 1.41 eV below the conduction-band bottom. But one of the defect's orbitals is on the border between those that move with their band edge and those that don't, which leaves its donor level and its acceptor level unsettled.", "At a charge of −2, its 4 nearest O (at first 1.96 Å away) move by 0.2 to 0.7 Å outwards. At a charge of −1, with one unpaired electron and 59% of the atoms' spin on three O, its 4 nearest O (at first 1.96 Å away) move by 0.2 to 0.6 Å outwards. At a charge of 0, with two unpaired electrons and 52% of the atoms' spin on four O, its 4 nearest O (at first 1.96 Å away) move about 0.25 Å outwards.", "Formation energy, not settled: 3.62 eV with the Fermi level in mid-gap (4.17 eV at the valence-band top and 0.90 eV at the conduction-band bottom), under the conditions of growth that favour the defect most, with a chemical potential, counted from the element at 0 K, of −4.85 eV for Mg, in equilibrium with O₂ gas at 1000 K and 1 bar and solid MgO from the Materials Project. Under the conditions that favour it least, it costs 2.17 eV more. These energies put the crystal 22 meV per atom above its competing phases of other formulas, which is within the functional's error, so it is taken as level with them, which narrows the chemical potentials' range or fixes them.", "At a charge of −1 the defect can capture an electron from the conduction-band bottom, which frees 1.41 eV. Its luminescence isn't settled, since its levels aren't, so these numbers are only for information. The atoms then move, by 1.7 amu^½ Å in mass-weighted distance, and give 0.38 eV to phonons, so the emission peaks at 1.03 eV. Of that relaxation, 0.07 eV is the correction for the cell's size, mostly for the ions' polarisation beyond it. The motion and its forces are only those within the cell. By the forces that set off that motion, the phonons' mean energy is 66 meV, and so the Huang–Rhys factor is 5.8. That makes the band 0.37 eV wide at half its height in the cold, and 0.40 eV at 300 K. The two states' parabolas cross 0.70 eV up, which is the classical barrier to capture without light. Any error in HSE06's gap passes into these energies.", "At a charge of +2 and 0 at least one starting structure didn't settle, or rearranged the whole cell, and is left out. At a charge of 0 or above, the vacancy's holes can bond the anions around it in many ways. So further starting structures brought those anions together, or moved one towards the empty site. The most promising new structures, if any, were also relaxed in r²SCAN, and count where it finds them clearly lower. A still lower one isn't ruled out. Not every starting structure settled in the search for a distortion that traps a hole at a charge of −2, so a lower state at a charge of −1 may have been missed.", "These further numbers aren't settled. At a charge of −1 the search for a trapped hole found one that is bound by 1.37 eV, but its level reached the gap's other edge, where this method can't follow it. The distortion that traps the hole costs 0.51 eV, so that its light would peak at 0.85 eV."], "on_the_method": {"known_error": "This sort of defect wasn't checked systematically, but donors' levels deeper than 0.1 eV were 0.4 eV from measured ones on average, and anion vacancies' 0.6 eV; formation energies were 0.5 eV off for Schottky and Frenkel pairs, nearly all in halides, and a like calculation of neutral oxygen vacancies was 0.8 eV off."}}, "run_times": {"this_property": ["Our DFT code, r²SCAN single point (20 atoms, 49 k-points): 9 s on 4 vCPUs (AMD EPYC).", "Our DFT code, HSE06 single point (20 atoms, 144 k-points): 2.2 min on 16 vCPUs (AMD EPYC).", "Our DFT code, r²SCAN single point with band energies (20 atoms, 144 k-points, bands at 4 k-points): 19 s on 4 vCPUs (AMD EPYC).", "Our DFT code, r²SCAN DFPT Γ-point phonons, permittivity and Born charges with their ground state (20 atoms, 144 k-points, further k-points of its own for the field's response): 92 s on 16 vCPUs (AMD EPYC).", "pydefect, finite-size charge corrections, 26 runs: 2 to 8 s each on 4 vCPUs, summing to 1.8 min.", "Its runs, timed or not, include those on the perfect crystal, and any on an element, but not those behind its hull of competing phases."]}}